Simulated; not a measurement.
{"material": "amorphous SiO₂/largely crystalline HfO₂ with an oxide layer of 75% Al and 25% Ac", "family": "dipole layers between amorphous silica and largely crystalline hafnia", "design": {"dopant": "Ac", "codopant": "Al", "share": 75}, "added_cations_1e14_per_cm2": {"Ac": 1.81, "Al": 5.44}, "method": "Learned potentials made this structure. NEP89 quenched the two films, and PET-MAD relaxed them, and then, with every mass set to 25 u, melted the middle of the stack at 5000 K, held it at 3200 K for 4.5 ps, cooled it to 1400 K in 9 ps and then to 100 K, and relaxed it. r²SCAN at 500 eV (PAW, Γ point, dipole correction) then relaxed it for up to 12 steps, towards 0.12 eV/Å. Atoms tagged 0 stayed where the potentials put them, and those tagged 2 moved as one body. The undoped stacks' and crystalline oxides' values were calculated beforehand in the DFT code, with the same PAW files. A threshold shift is the vacuum step of a blank, which is the same stack with a layer of HfO₂, less this stack's.", "check_against_measurements": "This method missed its check: for six elements, differences between mean shifts were 0.32 V off, where 0.25 was allowed and predicting no change gives 0.44. That supports a large change's direction, and not its size. The other quantities are unchecked. No measured shift was compared for Ac. Measured with Al alone, in other stacks: +40 mV for each 10¹⁴/cm² (Suarez-Segovia et al., IEEE Electron Device Letters), and +0.12 V for 0.56 nm of its oxide (Zheng et al., IEEE Transactions on Electron Devices, 2022).", "limits": "There is no silicon channel, gate metal or fixed charge, and the layer was put at the interface by hand. The potentials have no explicit long-range electrostatics. PET-MAD's energies favour large dipoles more than r²SCAN's do, so it probably exaggerates differences between layers. The slab's free faces can set its gap. The melt's height is fixed by an assumed volume for each oxide, which the added thickness mostly repeats.", "note": "This is one small glass. Its step scatters from glass to glass by 0.6 to 1.2 V, depending on the layer, so only the mean of many is a prediction. A state's shares are as the DFT code divides it among the atoms, and another division would give other shares.", "zero_of_the_shifts": "The blank only adds HfO₂ to HfO₂, which should shift nothing, yet its vacuum step lies 0.26 ± 0.05 V from that of the stack with no layer, for an unknown cause. So the zero of these shifts is unsure by about that much, and those from the blank were mostly more negative than the measured ones. This layer's mean shift is negative from the blank and positive from the stack with no layer, so the calculation doesn't show which way it moves a threshold.", "threshold_shift_of_all_cells_V": {"mean": -0.082, "standard_error": 0.082, "cells": 128, "mean_from_the_stack_with_no_layer": 0.183}, "r2SCAN": {"vacuum_step_hafnia_less_silica_eV": -0.567, "slab_gap_eV": 4.346, "highest_filled_state_shares": {"Si": 0.0, "O": 0.95, "Hf": 0.05, "Al": 0.0, "Ac": 0.0}, "lowest_empty_state_shares": {"Si": 0.0, "O": 0.41, "Hf": 0.58, "Al": 0.0, "Ac": 0.0}, "threshold_shift_V": -0.852, "largest_force_left_eV_per_angstrom": 0.117, "dopants": {"Ac": {"effective_coordination_number": 6.95, "oxygen_bond_angstrom": 2.579, "share_of_its_oxygens_on_Si": 0.67, "share_of_its_oxygens_on_Hf": 0.47}, "Al": {"effective_coordination_number": 3.94, "oxygen_bond_angstrom": 1.776, "share_of_its_oxygens_on_Si": 0.68, "share_of_its_oxygens_on_Hf": 0.32}}, "Si_O_Si_bridges": 34, "oxygens_on_one_Si": 28, "O_O_bonds": 0}, "structure_from_the_learned_potentials": {"cell_angstrom": [10.5, 10.5, 29.0], "elements": "Si O O Si Si Si Si O O Si Si O Si O O O O O O Si O O Si O O O O Si O Si O Si O O O O O O Si O O O Si O Si O Si Si O Si O Si Si O O Si O O O O O O O Si O Si O O O O O O O O O Hf Hf Hf O O O Hf O Hf O Hf O Hf Hf Hf O O O Hf O O Hf Hf O O Hf Hf O O O Hf O O Hf O O Hf O O O O O Hf Hf O O Hf O O Hf O O Hf Hf O O O O O O O O O O O Hf O O O O O Al Ac O Al Al Ac O O Al Al O O O O O O O Al", "tags": "00011000001101010111011001100101111101110100111110001101111001001010101012121222221222212211211211212121112211121121212211221222211121121121112211111111111111111111", "positions_angstrom": [[0.76, 0.581, 6.086], [4.452, 4.374, 8.252], [8.65, 3.185, 6.975], [6.14, 1.377, 18.462], [9.242, 4.578, 10.757], [4.683, 7.5, 6.786], [5.706, 1.906, 6.179], [0.191, 9.733, 6.793], [2.17, 0.05, 5.434], [8.631, 1.666, 6.386], [9.744, 7.833, 14.804], [4.647, 7.88, 10.767], [9.533, 9.768, 7.935], [10.353, 3.526, 11.395], [4.379, 6.017, 6.173], [8.817, 2.072, 12.895], [1.183, 1.844, 7.011], [0.93, 0.325, 11.366], [4.169, 9.901, 14.804], [6.787, 9.754, 12.94], [5.341, 3.475, 5.914], [5.427, 0.149, 12.66], [7.664, 1.899, 14.01], [3.704, 10.429, 7.689], [3.813, 7.754, 8.142], [4.137, 1.724, 14.875], [9.568, 6.05, 11.318], [9.352, 4.511, 7.579], [2.787, 3.875, 6.275], [10.179, 2.899, 12.855], [4.206, 8.718, 5.795], [0.775, 8.206, 18.925], [10.35, 9.758, 9.33], [7.496, 0.254, 14.034], [2.24, 3.035, 17.819], [6.375, 2.734, 13.441], [7.197, 1.58, 5.636], [7.448, 5.25, 13.952], [3.562, 3.432, 9.365], [7.319, 9.403, 11.448], [8.646, 0.603, 7.629], [0.848, 1.925, 13.392], [1.56, 3.396, 7.223], [2.054, 3.38, 8.768], [3.897, 8.608, 9.508], [3.122, 0.823, 12.61], [3.514, 4.692, 12.333], [1.536, 0.599, 12.832], [5.215, 9.775, 9.453], [7.62, 7.162, 7.934], [9.89, 1.242, 5.393], [4.726, 0.668, 8.719], [4.295, 0.639, 13.711], [4.152, 9.751, 17.797], [8.622, 8.436, 7.931], [0.956, 9.492, 10.463], [7.064, 7.157, 9.457], [4.056, 1.852, 9.629], [4.856, 3.868, 17.864], [9.582, 4.357, 9.175], [0.354, 4.46, 6.944], [2.56, 6.008, 12.618], [4.675, 0.869, 5.459], [4.265, 4.461, 6.628], [6.184, 8.316, 13.462], [3.661, 10.243, 6.064], [2.503, 9.276, 9.901], [8.454, 5.859, 7.35], [3.43, 4.102, 10.825], [5.608, 1.663, 7.796], [7.726, 4.212, 11.196], [6.298, 7.531, 7.047], [6.829, 10.416, 18.59], [6.648, 1.391, 23.605], [2.092, 0.486, 16.449], [5.21, 1.39, 22.079], [8.661, 4.643, 15.66], [10.465, 4.885, 22.075], [6.322, 10.138, 21.792], [9.093, 4.884, 23.543], [3.796, 6.645, 21.6], [10.46, 1.389, 22.076], [8.077, 2.699, 15.37], [5.207, 8.391, 22.085], [3.794, 10.143, 21.597], [7.795, 10.138, 23.177], [9.054, 3.129, 21.592], [3.747, 6.537, 19.57], [7.798, 6.637, 23.177], [7.798, 3.134, 23.175], [2.585, 1.283, 19.516], [0.416, 6.914, 13.949], [3.836, 8.395, 23.557], [0.94, 4.69, 17.86], [8.703, 4.894, 17.809], [9.048, 6.639, 21.592], [3.217, 9.858, 19.551], [6.026, 8.652, 18.141], [1.396, 8.39, 23.604], [10.376, 4.784, 19.812], [2.545, 6.639, 23.182], [6.558, 4.9, 18.408], [6.331, 3.138, 21.784], [10.28, 1.562, 19.856], [10.276, 2.915, 17.752], [3.661, 3.213, 19.325], [1.081, 3.137, 21.784], [6.654, 4.885, 23.605], [9.028, 3.172, 19.422], [4.489, 6.916, 17.742], [2.5, 5.044, 19.253], [2.547, 3.137, 23.178], [5.038, 4.987, 19.982], [2.245, 7.989, 19.667], [1.074, 6.639, 21.791], [10.349, 8.939, 15.779], [1.072, 10.14, 21.791], [8.996, 6.394, 19.449], [2.543, 10.14, 23.181], [9.088, 8.389, 23.547], [8.726, 6.828, 15.578], [6.679, 7.012, 14.939], [3.838, 1.39, 23.553], [3.803, 3.136, 21.596], [1.412, 5.156, 14.414], [6.323, 6.64, 21.793], [1.401, 4.887, 23.604], [10.459, 8.39, 22.077], [5.214, 4.887, 22.08], [6.69, 5.262, 16.374], [8.993, 8.254, 13.409], [2.49, 8.081, 15.689], [9.044, 10.14, 21.59], [0.165, 5.01, 16.047], [7.777, 4.81, 20.047], [6.648, 8.388, 23.607], [1.482, 9.825, 13.82], [4.667, 6.572, 14.917], [1.396, 1.393, 23.606], [5.115, 1.608, 19.762], [1.048, 1.37, 18.204], [10.027, 8.226, 19.945], [3.842, 4.888, 23.549], [9.088, 1.384, 23.55], [1.162, 9.722, 18.466], [4.822, 8.432, 19.944], [3.537, 6.849, 16.258], [3.549, 8.108, 13.187], [6.489, 8.409, 16.292], [6.372, 8.388, 10.436], [1.49, 9.523, 15.583], [4.82, 3.853, 15.437], [5.086, 4.952, 12.596], [5.262, 1.444, 17.088], [10.072, 7.337, 12.302], [6.737, 4.304, 12.613], [10.179, 4.142, 13.91], [2.872, 3.874, 13.621], [7.172, 7.021, 18.765], [7.218, 2.645, 18.545], [0.385, 6.844, 18.123], [0.739, 8.228, 11.399], [2.608, 5.319, 16.14], [3.965, 0.435, 16.335]]}, "structure_after_r2SCAN": {"cell_angstrom": [10.5, 10.5, 29.0], "elements": "Si O O Si Si Si Si O O Si Si O Si O O O O O O Si O O Si O O O O Si O Si O Si O O O O O O Si O O O Si O Si O Si Si O Si O Si Si O O Si O O O O O O O Si O Si O O O O O O O O O Hf Hf Hf O O O Hf O Hf O Hf O Hf Hf Hf O O O Hf O O Hf Hf O O Hf Hf O O O Hf O O Hf O O Hf O O O O O Hf Hf O O Hf O O Hf O O Hf Hf O O O O O O O O O O O Hf O O O O O Al Ac O Al Al Ac O O Al Al O O O O O O O Al", "tags": "00011000001101010111011001100101111101110100111110001101111001001010101012121222221222212211211211212121112211121121212211221222211121121121112211111111111111111111", "positions_angstrom": [[0.76, 0.581, 6.086], [4.452, 4.374, 8.252], [8.65, 3.185, 6.975], [6.441, 0.978, 18.419], [9.338, 4.39, 10.776], [4.683, 7.5, 6.786], [5.706, 1.906, 6.179], [0.191, 9.733, 6.793], [2.17, 0.05, 5.434], [8.631, 1.666, 6.386], [9.932, 7.557, 14.843], [4.698, 7.835, 10.73], [9.533, 9.768, 7.935], [10.452, 3.288, 11.324], [4.379, 6.017, 6.173], [8.99, 1.815, 12.868], [1.183, 1.844, 7.011], [0.98, 0.169, 11.431], [4.385, 9.629, 14.797], [6.928, 9.531, 12.934], [5.341, 3.475, 5.914], [5.558, -0.089, 12.657], [7.841, 1.636, 13.985], [3.704, 10.429, 7.689], [3.813, 7.754, 8.142], [4.284, 1.462, 14.895], [9.67, 5.824, 11.406], [9.352, 4.511, 7.579], [2.787, 3.875, 6.275], [10.332, 2.679, 12.808], [4.206, 8.718, 5.795], [1.08, 7.802, 18.881], [10.36, 9.757, 9.326], [7.653, 0.002, 14.031], [2.543, 2.642, 17.801], [6.542, 2.453, 13.414], [7.197, 1.58, 5.636], [7.586, 4.937, 13.938], [3.568, 3.415, 9.346], [7.455, 9.262, 11.423], [8.646, 0.603, 7.629], [1.008, 1.74, 13.414], [1.56, 3.396, 7.223], [2.054, 3.38, 8.768], [3.918, 8.592, 9.513], [3.248, 0.53, 12.634], [3.644, 4.497, 12.346], [1.654, 0.377, 12.879], [5.223, 9.773, 9.453], [7.62, 7.162, 7.934], [9.89, 1.242, 5.393], [4.726, 0.668, 8.719], [4.441, 0.395, 13.727], [4.429, 9.372, 17.769], [8.622, 8.436, 7.931], [0.953, 9.392, 10.456], [7.082, 7.101, 9.448], [4.035, 1.833, 9.617], [5.156, 3.475, 17.831], [9.582, 4.357, 9.175], [0.354, 4.46, 6.944], [2.702, 5.804, 12.663], [4.675, 0.869, 5.459], [4.265, 4.461, 6.628], [6.359, 8.065, 13.403], [3.661, 10.243, 6.064], [2.506, 9.212, 9.896], [8.454, 5.859, 7.35], [3.48, 4.056, 10.805], [5.608, 1.663, 7.796], [7.836, 3.975, 11.187], [6.298, 7.531, 7.047], [7.131, 10.019, 18.541], [6.966, 0.971, 23.568], [2.354, 0.141, 16.456], [5.528, 0.97, 22.042], [8.875, 4.345, 15.646], [10.783, 4.465, 22.038], [6.64, 9.719, 21.756], [9.41, 4.464, 23.506], [4.114, 6.225, 21.563], [10.778, 0.969, 22.039], [8.267, 2.414, 15.346], [5.525, 7.971, 22.048], [4.112, 9.723, 21.56], [8.113, 9.718, 23.14], [9.372, 2.71, 21.555], [4.045, 6.132, 19.537], [8.116, 6.217, 23.141], [8.116, 2.714, 23.138], [2.892, 0.879, 19.488], [0.593, 6.689, 13.943], [4.154, 7.975, 23.52], [1.253, 4.293, 17.828], [8.959, 4.502, 17.777], [9.366, 6.22, 21.556], [3.516, 9.458, 19.527], [6.316, 8.264, 18.111], [1.714, 7.97, 23.567], [10.677, 4.386, 19.764], [2.863, 6.22, 23.145], [6.86, 4.493, 18.376], [6.649, 2.718, 21.747], [10.582, 1.159, 19.841], [10.578, 2.531, 17.744], [3.97, 2.809, 19.287], [1.399, 2.717, 21.747], [6.971, 4.466, 23.568], [9.332, 2.77, 19.395], [4.715, 6.593, 17.701], [2.806, 4.637, 19.24], [2.865, 2.717, 23.142], [5.351, 4.595, 19.948], [2.541, 7.584, 19.636], [1.392, 6.219, 21.754], [10.547, 8.639, 15.838], [1.39, 9.72, 21.754], [9.277, 5.994, 19.413], [2.861, 9.721, 23.144], [9.406, 7.969, 23.511], [8.956, 6.488, 15.57], [6.9, 6.729, 14.859], [4.156, 0.97, 23.517], [4.121, 2.716, 21.559], [1.581, 4.907, 14.415], [6.641, 6.22, 21.757], [1.719, 4.467, 23.568], [10.777, 7.97, 22.04], [5.532, 4.467, 22.044], [6.932, 4.978, 16.369], [9.117, 8.002, 13.489], [2.691, 7.772, 15.646], [9.362, 9.72, 21.554], [0.397, 4.598, 16.037], [8.089, 4.41, 20.027], [6.966, 7.969, 23.57], [1.598, 9.596, 13.858], [4.895, 6.308, 14.893], [1.713, 0.973, 23.569], [5.429, 1.202, 19.726], [1.338, 0.987, 18.192], [10.344, 7.8, 19.915], [4.16, 4.468, 23.512], [9.406, 0.964, 23.513], [1.447, 9.324, 18.435], [5.124, 8.026, 19.913], [3.758, 6.557, 16.225], [3.713, 7.898, 13.19], [6.769, 8.069, 16.26], [6.415, 8.335, 10.428], [1.688, 9.212, 15.605], [5.035, 3.608, 15.393], [5.224, 4.691, 12.585], [5.552, 1.059, 17.058], [10.188, 7.14, 12.33], [6.861, 4.03, 12.599], [10.325, 3.953, 13.824], [3.004, 3.626, 13.586], [7.458, 6.636, 18.743], [7.522, 2.237, 18.519], [0.703, 6.447, 18.064], [0.71, 8.081, 11.316], [2.827, 5.03, 16.128], [4.22, 0.101, 16.343]]}, "run_times": ["melt and quench of 2 cells with the learned potential PET-MAD, 64 runs (164 atoms): 2,962 to 7,570 s each on 4 vCPUs (AMD EPYC).", "r²SCAN relaxation, 128 runs (164 atoms): 256 to 1,338 s each on 16 vCPUs (AMD EPYC, Intel Xeon).", "HSE06 single point, 4 runs (164 atoms): 573 to 1,251 s each on 16 vCPUs (AMD EPYC, Intel Xeon)."]}